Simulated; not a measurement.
{"formula": "HfI4", "space_group": "C2/c", "property": "point defect", "of": {"defect": "interstitial Li"}, "method": {"name": "DD-RSH-CAM supercell at one k-point, with the atoms held where r²SCAN+rVV10 left them after a search in PBEsol, and corrected for its size", "program": "VASP 6.6.1, with our DFT code for the band gap and the permittivities, and pydefect 0.10.1 for the correction"}, "notes": ["Charges from +1 to −1 were calculated, in a supercell of 60 atoms whose images lie 11.8 Å apart. There, at one mean-value k-point, away from Γ, VASP relaxed ten defect structures with PBEsol, and then, with r²SCAN+rVV10, the best at each charge that the defect held. A relaxation stops, often at its first step in the second functional, once it is predicted to gain under 4 meV more in the first or 8 meV in the second, and that gain is counted. One that runs out of steps may have up to 50 meV left. The size correction (after Kumagai and Oba) uses a static permittivity of 5.5 to 9.0 by axis.", "Only its likeliest places were calculated, so a lower one may have been missed.", "The remaining notes are on the crystal's structure and ground state.", "The gap of a halide in r²SCAN+rVV10 is typically 25 to 35% too narrow, by our tests.", "With spin–orbit coupling a gap in r²SCAN+rVV10 is usually too narrow, so it needn't be nearer the real one than the gap without."], "caution": "Some of these results are doubtful; see the notes after them.", "structure": {"cell": {"a": 11.801, "b": 11.813, "c": 12.918, "beta": 116.36}, "sites": [["Hf", "8f", 0.0772, 0.1385, 0.1248], ["I", "8f", 0.0535, 0.3658, 0.115], ["I", "8f", 0.0633, 0.1161, 0.6201], ["I", "8f", 0.1742, 0.1172, 0.37], ["I", "8f", 0.1898, 0.3759, 0.8645]], "relaxed_in": "r²SCAN+rVV10", "starting_structure": "a measured one from the Crystallography Open Database"}, "values": {"stable_charges": null, "transition_levels": null}, "ground_state": {"method": "r²SCAN+rVV10", "program": "our DFT code", "energy_above_hull_meV_per_atom": 0, "magnetic_order": "none"}, "notes_on_the_results": {"notes": ["VASP then ran DD-RSH-CAM on four of the defect's structures and on the perfect cell, with the atoms held. Those are the states that were stable in r²SCAN or might become so, and the hybrid hasn't tested any other charge. The valence-band top is the perfect cell's highest level, moved by r²SCAN's step from its k-point to the true top, and the gap of 3.6 eV is DD-RSH-CAM's by our DFT code. These values leave out spin–orbit coupling, which narrows the ground state's gap by 0.28 eV. DD-RSH-CAM's share of exact exchange falls from 100% at short range to 21% at long range, which is the inverse of the crystal's electronic permittivity, and is half way between at 0.4 Å. Where a band edge is made of d levels whose shell isn't full, DD-RSH-CAM's gap can be far too wide: by 1 to 3 eV in the monoxides from MnO to NiO (Liu et al., 2020, J. Phys.: Condens. Matter 32, 015502). In our tests it is 0.7 eV too wide in TiO₂, whose shell is empty, and in LiCoO₂, whose cobalt has no moment, it is 6.5 eV where HSE06 gives 4.2.", "Its levels in DD-RSH-CAM aren't settled, since at a charge of −1 a carrier has a wide orbital, which in so small a cell gains up to 0.3 eV too much by exchange with itself.", "Counting from the valence-band top, the study from r²SCAN+rVV10's energies, in HSE06's gap of 2.9 eV, has (+1/0) at 2.13 eV. That puts (+1/0) 0.73 eV below HSE06's conduction-band bottom. That study's energy at a charge of 0 isn't plain r²SCAN's, whose self-interaction tends to spread a carrier. The trapped electron's energy is taken from its orbital, as calculated in the same structure without that carrier.", "These further numbers aren't settled. By DD-RSH-CAM's own states, at +1, 0 and −1, (+1/0) lies 0.92 eV below the conduction-band bottom, and (0/−1) lies 0.17 eV below the conduction-band bottom. The energy of so spread an electron depends on the cell. At its one k-point, the perfect crystal's lowest empty level lies 0.12 eV above the conduction-band bottom, and the electron gains up to 0.28 eV by exchange with itself.", "The remaining notes are on the crystal's structure and ground state.", "The ground state's band edges weren't searched for again with spin–orbit coupling, so its gap with that may be too wide."], "on_the_method": {"known_error": "This sort of defect wasn't checked systematically, but donors' levels deeper than 0.1 eV were 0.4 eV from measured ones on average, and anion vacancies' 0.2 eV."}}, "run_times": {"this_property": ["Our DFT code, r²SCAN DFPT permittivity and Born charges with their ground state (20 atoms, 24 k-points, further k-points of its own for the field's response): 66 s on 16 vCPUs (Intel Xeon).", "Our DFT code, RPA@r²SCAN dielectric matrix at one q-point with its ground state (20 atoms, 1 k-point, 3,365 empty bands, 100 eV screening cutoff): 5.0 min on 16 vCPUs (Intel Xeon).", "Our DFT code, DD-RSH-CAM single point (20 atoms, 12 k-points): 5.2 min on 32 vCPUs (Intel Xeon).", "Our DFT code, DD-RSH-CAM's screened stand-in single point with band energies (20 atoms, 12 k-points, bands at 1 k-point): 6.8 min on 32 vCPUs (Intel Xeon).", "Our DFT code, r²SCAN single point (20 atoms, 12 k-points): 16 s on 4 vCPUs (AMD EPYC).", "Our DFT code, r²SCAN single point (20 atoms, 75 k-points): 20 s on 16 vCPUs (AMD EPYC).", "Our DFT code, r²SCAN single point with band energies, 2 runs (20 atoms): 16 s (30 k-points, bands at 4 k-points) and 37 s (12 k-points, bands at 42 k-points) on 16 vCPUs.", "Our DFT code, r²SCAN single point with band energies (20 atoms, 12 k-points, bands at 5 k-points): 25 s on 4 vCPUs (AMD EPYC).", "Our DFT code, HSE06 single point with band energies (20 atoms, 12 k-points, bands at 1 k-point): 6.4 min on 32 vCPUs (Intel Xeon).", "Our DFT code, r²SCAN DFPT Γ-point phonons, permittivity and Born charges with their ground state (20 atoms, 24 k-points, further k-points of its own for the field's response): 4.4 min on 16 vCPUs (Intel Xeon).", "pydefect, finite-size charge corrections, 20 runs: 2 to 4 s each on 4 vCPUs, summing to 50 s.", "Its runs, timed or not, include those on the perfect crystal, and the semilocal search for the defect's structures."]}}